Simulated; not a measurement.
{"formula": "RhSbTe", "space_group": "Pca2_1", "property": "band gap under pressure", "method": {"name": "r²SCAN, from cells of slightly less and more volume with the shape and atoms relaxed, at 0 K", "program": "dft", "known_error": "In our tests of r²SCAN on nine mostly stiff crystals without moments, the gap's dE/d ln V was on average 1.0 eV from the measured one and its dE/dP 7 meV per GPa, though a soft crystal's error per GPa can be many times that."}, "notes": ["The slopes leave out spin–orbit coupling, which can change them."], "caution": "Some of these results are doubtful; see the notes after them.", "values": {"gap_slope_with_pressure_meV_per_GPa": -1.4, "gap_slope_with_log_volume_eV": 0.16, "least_direct_gap_slope_with_log_volume_eV": 0.39, "hydrostatic_bulk_modulus_GPa": 113}, "structure": {"cell": {"a": 6.448, "b": 6.459, "c": 6.443}, "sites": [["Rh", "4a", 0.0033, 0.2466, 0], ["Sb", "4a", 0.1278, 0.1199, 0.371], ["Te", "4a", 0.1249, 0.6271, 0.1235]], "relaxed_in": "r²SCAN", "starting_structure": "a calculated one from the Alexandria database"}, "ground_state": {"method": "r²SCAN", "program": "dft", "energy_above_hull_meV_per_atom": 0, "band_gap_eV": 0.41, "band_gap_with_spin_orbit_eV": 0.4, "magnetic_order": "none"}, "notes_on_the_results": {"notes": ["With 2% less and more volume (steps of 0.02 in ln V), and the shape and atoms relaxed, the pressure changes by +2.37 and −2.14 GPa, which is a bulk modulus of 113 GPa. Each 1% of volume changes a by 0.33%, b by 0.34% and c by 0.33%.", "The r²SCAN gap changes by −5 meV when squeezed and by +1 meV when stretched, so dE/d ln V is 0.16 eV and dE/dP is −1.4 meV per GPa. The two sides differ, so that slope is rough.", "The least direct gap changes by −8 meV when squeezed and by +7 meV when stretched, so its dE/d ln V is 0.39 eV and its dE/dP is −3.4 meV per GPa.", "A slope of under 1 eV in the volume is within the method's error, so even its sign is unsure.", "The remaining notes are on the crystal's structure and ground state.", "Without spin–orbit coupling, a narrow gap in r²SCAN of a compound of Sb, Te, Hg or Tl can be too wide as well as too narrow."]}, "run_times": {"this_property": ["r²SCAN relaxation in a fixed cell, 6 runs (12 atoms, 128 k-points): from 11 s (1 step) to 23 s (4 steps) on 16 vCPUs (AMD EPYC), summing to 1.9 min.", "r²SCAN single point with band energies, 3 runs (12 atoms, 96 k-points, bands at 45 k-points): 36 to 38 s each on 4 vCPUs (AMD EPYC), summing to 1.9 min.", "Together these used 38 vCPU-minutes."]}}